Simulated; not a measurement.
{"formula": "CsMnSe2", "space_group": "C2/c", "property": "refractive index and optical absorption", "method": {"name": "r²SCAN+rVV10 by independent particles, moved to HSE06's gap, without excitons, local fields, phonons or spin–orbit coupling", "program": "dft", "known_error": "We have no test on magnets, and in our tests on 54 other crystals with direct gaps over 1.2 eV, it missed the refractive index measured below the gap by 3% on average."}, "notes": ["HSE06 can hold up moments and open a false gap in a compound that is really a metal, as many with one d electron or a mixed valence are.", "The onsets share the error of HSE06's gap. In our tests on 44 magnetic insulators of 3d metals, HSE06 missed the measured gap, mostly an edge of absorption, by 0.7 eV on average, and was usually too wide.", "The remaining notes are on the crystal's structure and ground state.", "Without a U, the gap in r²SCAN+rVV10 of a compound with moments on an open d shell can be several times too narrow.", "r²SCAN+rVV10 can choose the wrong magnetic order, or give one to a crystal that really has none."], "caution": "Some of these results are doubtful; see the notes after them.", "structure": {"cell": {"a": 6.889, "b": 13.357, "c": 6.249, "beta": 116.54}, "sites": [["Cs", "4e", 0, 0.1426, 0.25], ["Mn", "4e", 0, 0.5006, 0.25], ["Se", "8f", 0.149, 0.3829, 0.0751]], "relaxed_in": "r²SCAN+rVV10", "starting_structure": "a calculated one from the Alexandria database"}, "values": {"refractive_index_at_long_wavelengths": 2.46, "electronic_permittivity": 6.04, "refractive_index_at_589_nm": 2.57, "refractive_index_at_589_nm_by_polarisation": {"perpendicular to the bc plane": 1.97, "nearly perpendicular to the ac plane": 2.71, "at 6° from c": 2.94}, "birefringence_at_long_wavelengths": 0.543, "birefringence_at_589_nm": 0.965, "abbe_number": null, "onset_of_direct_absorption_at_1_per_μm_eV": 1.14, "onset_above_band_gap_eV": 0.05, "onset_of_direct_absorption_at_10_per_μm_eV": 1.6, "direct_absorption_at_589_nm_per_μm": 3.7, "efficiency_of_an_ideal_solar_cell_0.5_μm_thick_by_direct_absorption_percent": 31.1}, "ground_state": {"method": "r²SCAN+rVV10", "program": "dft", "energy_above_hull_meV_per_atom": 63, "magnetic_order": "antiferromagnetic"}, "notes_on_the_results": {"notes": ["Every transition is moved up by 0.58 eV, which makes the least direct gap 1.11 eV, as in HSE06. The band gap in HSE06 is 1.09 eV, and without phonons nothing is absorbed between the two.", "The transition across r²SCAN+rVV10's least direct gap is forbidden or nearly so: its Kane energy 2|p|²/m is under 0.01 eV. The first transition at that point whose mean Kane energy is 1 eV or more lies 1.23 eV higher.", "The polarisations' onsets lie close together: their spread, from where one reaches 1 per μm to where all do, is 0.07 eV.", "Up to 8 eV, the mean ε₂, smoothed by 0.1 eV, has 5 peaks, of which the lowest in energy and the most prominent are 2.9 at 1.6 eV, 4.3 at 3.4 eV, 5.2 at 4.1 eV and 4.1 at 5.2 eV.", "Light of 589 nm lies above the direct gap, so the index there is the real part of a complex one, which we haven't tested and which can change fast with the wavelength. The mean index rises by 0.4748 from 656 to 486 nm, for an Abbe number of 3.3, which doesn't count, since the crystal absorbs at or near those wavelengths.", "Sunlight (AM1.5G) offers 44.4 mA/cm² above the band gap of 1.09 eV, of which a film 500 nm thick on a mirror, with no reflection at its front, absorbs 42.4. With only the radiative loss of a perfect absorber with that gap, a film's efficiency would be 31.1%. That is as uncertain as the absorption near the edge.", "The shift exceeds the gap that it corrects, so the strength of the absorption near the edge is uncertain. Where that absorption is strong, the index is uncertain too, even at long wavelengths. In a magnet one shift for all transitions is crude, and those within an ion's own shell, which colour many such crystals, are missing.", "The remaining notes are on the crystal's structure and ground state.", "The crystal's relaxation moved far from the starting structure."]}, "run_times": {"this_property": ["HSE06 single point with band energies (16 atoms, 18 k-points, bands at 8 k-points, spin-polarised): 29 s on 32 vCPUs (AMD EPYC).", "r²SCAN+rVV10 single point with independent-particle optics (16 atoms, 90 k-points, 221 bands, k·p interpolation between the k-points, spin-polarised): 2.9 min on 16 vCPUs (Intel Xeon).", "r²SCAN+rVV10 single point with independent-particle optics (16 atoms, 90 k-points, 1 k-point for the optics, 47 empty bands, spin-polarised): 2.1 min on 16 vCPUs (Intel Xeon).", "Together these used 95 vCPU-minutes."]}}